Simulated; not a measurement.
{"formula": "Sr3Mg2", "space_group": "P4/mmm", "property": "relaxed structure and formation energy", "method": {"name": "r²SCAN", "program": "dft", "known_error": "On alloys and other crystals with few anions or none in our tests, it missed measured formation enthalpies by 0.05 eV per atom and volumes by 1.5% on average. Its competing phases and elements may have used any of our builds. Put on one zero, their energies agreed within 0.13 meV per atom in nine of ten, but about one magnetic run in fifty ended in another state."}, "notes": ["A learned potential took the relaxation's first steps, and DFT finished it. No distortion of lower symmetry was looked for, except any that an order of spins or orbitals brings, so the crystal may be unstable against one.", "The hull is built from a list of measured and predicted phases of these elements, in the same method. Most of those were relaxed by a learned potential and then loosely by DFT, which in a few left the potential's cell as it was.", "The states at the Fermi level are averaged over about 0.1 eV.", "A label such as Sr1 counts that element's sites, in the structure's order.", "The formation energy is relative to fcc Sr (ferromagnetic in r²SCAN, unlike the real metal; the moments lower that metal by about 8 meV per Sr atom) and hcp Mg.", "Our list of phases has no other structure of this formula, so none was compared."], "values": {"formation_energy_eV_per_atom": -0.033, "energy_above_hull_meV_per_atom": 34, "cohesive_energy_eV_per_atom": 1.79, "band_gap_eV": 0.0, "states_at_fermi_level_per_eV_per_atom": 0.96, "unenhanced_sommerfeld_coefficient_mJ_per_K2_per_mol_of_atoms": 2.26, "density_g_per_cm3": 2.53, "volume_Å3_per_atom": 40.9, "magnetic_order": "none", "dimensions_of_bonding": 3, "is_polar": false, "nearest_neighbours_Å": {"Sr–Mg": 3.63, "Sr–Sr": 4.16}, "neighbours": {"Sr1": "8 Mg at 3.63 Å and 6 Sr (2 at 4.17 and 4 at 4.22 Å)", "Sr2": "12 Sr (4 at 4.22 and 8 at 4.35 Å) [cuboctahedron]", "Sr3": "8 Mg (4 at 3.64 and 4 at 3.65 Å) and 6 Sr (1 at 4.16, 1 at 4.17 and 4 at 4.22 Å)", "Sr4": "4 Mg at 3.63 Å and 9 Sr (1 at 4.16, 4 at 4.22 and 4 at 4.35 Å)", "Mg1": "8 Sr (4 at 3.63 and 4 at 3.65 Å)", "Mg2": "8 Sr (4 at 3.63 and 4 at 3.64 Å) [cube]"}, "lowest_mixture_of_other_formulas": [{"formula": "SrMg2", "space_group": "P6_3/mmc", "share_of_atoms": 0.6, "formation_energy_eV_per_atom": -0.111, "structure_is_from": "the Materials Project"}, {"formula": "Sr", "share_of_atoms": 0.4}], "energy_above_that_mixture_meV_per_atom": 34}, "structure": {"cell": {"a": 4.217, "c": 22.994}, "sites": [["Sr", "1a", 0, 0, 0], ["Sr", "1d", 0.5, 0.5, 0.5], ["Sr", "2g", 0, 0, 0.1811], ["Sr", "2g", 0, 0, 0.3621], ["Mg", "2h", 0.5, 0.5, 0.0897], ["Mg", "2h", 0.5, 0.5, 0.2719]], "relaxed_in": "r²SCAN", "before_relaxation": {"source": "a calculated one from the Alexandria database", "space_group": "P4/mmm", "cell": {"a": 4.198, "c": 22.839}, "sites": [["Sr", "1a", 0, 0, 0], ["Sr", "1d", 0.5, 0.5, 0.5], ["Sr", "2g", 0, 0, 0.1818], ["Sr", "2g", 0, 0, 0.3639], ["Mg", "2h", 0.5, 0.5, 0.0903], ["Mg", "2h", 0.5, 0.5, 0.2735]]}}, "notes_on_the_results": {"notes": ["The relaxed crystal is itself among the listed phases, one from Alexandria.", "No moments survive from a start with parallel spins."]}, "run_times": {"relaxation_and_ground_state": ["The learned potential PET-MAD, first guess at the structure, which DFT may not use (10 atoms): 7 s on 4 vCPUs (AMD EPYC).", "r²SCAN single point, 3 runs (10 atoms): from 8 s (72 k-points, light settings) to 24 s (32 k-points, spin-polarised) on 4 vCPUs, summing to 50 s.", "r²SCAN relaxation, 2 runs (10 atoms): 11 s (98 k-points, 5 steps) and 11 s (288 k-points, 4 steps) on 16 vCPUs.", "r²SCAN single point with band energies (10 atoms, 128 k-points, bands at 75 k-points): 9 s on 16 vCPUs (AMD EPYC).", "Together these used 12 vCPU-minutes."]}}